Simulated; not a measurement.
{"formula": "Ag4ZnIn2", "space_group": "C2/m", "property": "orbital make-up of the electronic states", "method": {"name": "r²SCAN, with Löwdin's projections of the states", "program": "our DFT code", "known_error": "In our tests on 61 crystals, our DFT code and VASP agreed within 0.05 eV on a centre and 1 point on a share nine times in ten, but another choice of orbitals often changes a share by 10 to 60% of itself, and typically moves a centre by 0.1 eV, or by 0.3 for an early metal's d and 0.7 for a metal's p."}, "notes": ["Our DFT code projects the states on free atoms' orbitals, made orthogonal by Löwdin's method, and our own script averages over energy, so counts and shares are approximate.", "A shell's centre is the mean energy of the middle 80% of its filled states, over all its element's atoms, and its marks are the means around their 10% and 90% points. Its count includes its share of the bonds, so a formally empty shell has one too.", "In our tests against measurement (in arXiv:1505.05245 and arXiv:2007.11150), r²SCAN put the d states of Zn and Cd 1.6 to 3.2 eV too high.", "Energies are from the Fermi level, and states are counted down to −12 eV, or −17 for Zn 3d, In 5s and In 5p. A shell may have gaps between its marks, so its centre is a mean and needn't be a level. Weight in a distant band can pull a mark far out, and the centre too.", "Densities of states are of both spins, and are converged to about 5%, except beside narrow peaks and in dips. Those at the Fermi level are averaged over about 0.1 eV, so beside a steep edge they take in its tail.", "The rest of the states lies in shells that aren't named, such as most elements' outer s, or in no orbital, as between the atoms. Most metals' empty p shells aren't projected on, so their neighbours' counts and shares take in part of that weight.", "These states are calculated without spin–orbit coupling, which would split In 5p."], "values": {"filled_shells": {"Ag 4d": {"electrons_per_atom": 9.8, "centre_eV": -5.22, "lower_mark_eV": -6.4, "upper_mark_eV": -4.1}, "Zn 3d": {"electrons_per_atom": 10.0, "centre_eV": -7.73, "lower_mark_eV": -7.9, "upper_mark_eV": -6.9}, "In 5s": {"electrons_per_atom": 1.4, "centre_eV": -5.56, "lower_mark_eV": -8.5, "upper_mark_eV": -1.3}, "In 5p": {"electrons_per_atom": 2.4, "centre_eV": -3.31, "lower_mark_eV": -7.1, "upper_mark_eV": -0.5}}, "states_at_the_fermi_level_per_eV_per_atom": 0.27, "mean_states_per_eV_per_atom_in_ranges_from_the_fermi_level": {"−1.5 to 0 eV": 0.29, "−0.3 to 0 eV": 0.28, "0 to 0.3 eV": 0.26, "0 to 1.5 eV": 0.28}, "shares_at_the_fermi_level_percent": {"In 5p": 44, "In 5s": 11, "Ag 4d": 9, "the rest": 35}, "states_at_the_fermi_level_per_eV_per_atom_of_its_element": {"Ag 4d": 0.041, "Zn 3d": 0.005, "In 5s": 0.11, "In 5p": 0.42}}, "structure": {"cell": {"a": 11.88, "b": 3.045, "c": 7.452, "beta": 93.84}, "sites": [["Ag", "4i", 0.078, 0, 0.3671], ["Ag", "4i", 0.3244, 0, 0.9002], ["Zn", "2a", 0, 0, 0], ["In", "4i", 0.3498, 0, 0.3106]], "relaxed_in": "r²SCAN", "starting_structure": "a calculated one from the Alexandria database"}, "ground_state": {"method": "r²SCAN", "program": "our DFT code", "energy_above_hull_meV_per_atom": 65, "magnetic_order": "none"}, "notes_on_the_results": {"notes": ["Within 1.5 eV of the Fermi level the density of states, per eV and atom and averaged over about 0.1 eV, is highest (0.35) at −1.20 eV. Within 1.5 eV of the Fermi level it is lowest (0.25) at +0.10 eV."]}, "run_times": {"this_property": ["Our DFT code, r²SCAN single point with density of states (7 atoms, 720 k-points, 4,356-point k-mesh for the density of states): 49 s on 16 vCPUs (AMD EPYC)."]}}